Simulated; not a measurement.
{"formula": "BaTe3", "space_group": "P-42_1m", "property": "Seebeck coefficient against doping and temperature", "of": {"carriers": "holes"}, "method": {"name": "Boltzmann equation at a constant relaxation time, on r²SCAN's bands with spin–orbit coupling and without rVV10", "program": "The DFT code and BoltzTraP2 26.3.1"}, "notes": ["BoltzTraP2 interpolated the bands from 238 k-points that symmetry leaves distinct, and misses further points near the edges by about 2 meV.", "Each mass is that of one parabolic band with as many holes and the same conductivity or Seebeck coefficient. Those are of the holes alone, and count the undoped crystal's own among them.", "The values without an axis are for grains of all orientations side by side.", "While one sign of carrier conducts, the coefficient depends on how the relaxation time changes with energy, and not on its length. The second set of values has scattering in proportion to the density of states, which in doped crystals missed measurements by more, nearly always falling short, and sometimes had the wrong sign.", "Doping only moves the Fermi level in the static crystal's bands, which is crude at 10²¹ per cm³. Phonon drag and polarons are left out, and whether the crystal can be so doped or so heated isn't calculated.", "The remaining notes are on the crystal's structure and ground state.", "Without spin–orbit coupling, a narrow gap in r²SCAN+rVV10 of a compound of Sb, Te, Hg or Tl can be too wide as well as too narrow."], "caution": "Some of these results are doubtful; see the notes after them.", "values": {"net_doping_per_cm3": [1e+18, 1e+19, 1e+20, 1e+21], "seebeck_coefficient_microvolt_per_K": {"300 K": [672, 474, 284, 117], "600 K": [759, 561, 364, 173], "900 K": [224, 581, 398, 201]}, "seebeck_coefficient_with_scattering_by_density_of_states_microvolt_per_K": {"300 K": [551, 356, 181, 94], "600 K": [696, 503, 311, 148], "900 K": [-357, 481, 366, 181]}, "seebeck_coefficient_by_axis_microvolt_per_K": {"a": {"300 K": [670, 473, 284, 123], "600 K": [765, 567, 370, 179], "900 K": [262, 588, 403, 206]}, "c": {"300 K": [675, 477, 282, 102], "600 K": [743, 546, 348, 154], "900 K": [121, 562, 382, 186]}}, "conductivity_over_relaxation_time_1e18_per_ohm_m_s": {"300 K": [0.019, 0.19, 1.8, 15], "600 K": [0.015, 0.15, 1.5, 14], "900 K": [0.029, 0.14, 1.4, 13]}, "conductivity_over_relaxation_time_by_axis_1e18_per_ohm_m_s": {"a": {"300 K": [0.02, 0.2, 1.9, 17], "600 K": [0.017, 0.17, 1.7, 16], "900 K": [0.031, 0.16, 1.5, 15]}, "c": {"300 K": [0.016, 0.16, 1.6, 13], "600 K": [0.012, 0.12, 1.2, 11], "900 K": [0.023, 0.1, 1.0, 9.3]}}, "undoped_seebeck_coefficient_microvolt_per_K": {"600 K": -306, "900 K": -217}, "undoped_seebeck_coefficient_with_scattering_by_density_of_states_microvolt_per_K": {"600 K": -780, "900 K": -519}, "undoped_seebeck_coefficient_by_axis_microvolt_per_K": {"a": {"600 K": -308, "900 K": -175}, "c": {"600 K": -302, "900 K": -320}}, "undoped_conductivity_over_relaxation_time_1e18_per_ohm_m_s": {"600 K": 0.00064, "900 K": 0.029}, "undoped_conductivity_over_relaxation_time_by_axis_1e18_per_ohm_m_s": {"a": {"600 K": 0.00071, "900 K": 0.031}, "c": {"600 K": 0.00049, "900 K": 0.026}}, "undoped_carriers_of_each_sign_per_cm3": {"600 K": 1.3e+16, "900 K": 6.8e+17}, "fermi_level_below_the_valence_band_top_eV": {"300 K": [-0.12, -0.06, 0.0, 0.08], "600 K": [-0.32, -0.2, -0.08, 0.06], "900 K": [-0.51, -0.36, -0.18, 0.02]}, "conductivity_mass_in_electron_masses": {"300 K": [1.5, 1.5, 1.6, 1.8], "600 K": [1.8, 1.8, 1.9, 2.0], "900 K": [2.0, 2.1, 2.1, 2.2]}, "seebeck_mass_in_electron_masses": {"300 K": [4.0, 4.0, 4.1, 4.3], "600 K": [3.9, 3.9, 3.9, 3.8], "900 K": [3.4, 3.4, 3.4, 3.2]}, "highest_power_factor_over_relaxation_time_1e10_W_per_m_K2_s": {"300 K": 22, "600 K": 42, "900 K": 53}, "doping_at_that_power_factor_per_cm3": {"300 K": 6e+20, "600 K": 1e+21, "900 K": 1e+21}, "seebeck_coefficient_at_that_power_factor_microvolt_per_K": {"300 K": 153, "600 K": 173, "900 K": 201}, "gap_of_these_bands_eV": 1.0}, "structure": {"cell": {"a": 7.967, "c": 4.415}, "sites": [["Ba", "2a", 0, 0, 0], ["Te", "2c", 0, 0.5, 0.1175], ["Te", "4e", 0.2001, 0.7001, 0.4961]], "relaxed_in": "r²SCAN+rVV10", "starting_structure": "a calculated one from the Materials Project"}, "ground_state": {"method": "r²SCAN+rVV10", "program": "dft", "energy_above_hull_meV_per_atom": 0, "magnetic_order": "none"}, "notes_on_the_results": {"notes": ["The undoped crystal's own electrons and holes change the coefficient by 10 μV/K or more up to 10¹⁹ per cm³ at 900 K, and the second set's often at heavier doping and lower temperature too. Those values hang on the gap, and on giving electrons and holes the same relaxation time. r²SCAN usually makes a gap too narrow. HSE06 gives these bands a gap of 1.38 eV.", "The bands have a gap of 1.00 eV, against a gap of 1.11 eV without spin–orbit coupling.", "Within 0.3 eV of their top, the valence bands have maxima at Γ (one valley), at a point near k = (0.44, 0, 0.23) (4 valleys, 0.02 eV lower), at a point near k = (0.08, 0.08, 0.5) (4 valleys, with one spin, 0.07 eV lower), at a point near k = (0.08, 0.08, 0.5) (one valley, with one spin, 0.10 eV lower) and further off at other points. Here k is in the reciprocal axes of the conventional cell. Valleys with a barrier of under 15 meV between them count as one. Where the coupling parts the spins, a valley that is named for a point may lie beside it.", "The undoped values hang on the gap, and the coefficient above all on the assumption that electrons and holes have the same relaxation time. At 600 K they hold only for a perfect crystal, since a real one's defects can outnumber so few carriers. At 600 K the coefficient can be tens of μV/K off, since the sums count no state over 18 kT from the Fermi level. At 300 K the gap is too wide for the sums to give them.", "The highest power factor is sought among the dopings of 10¹⁷ to 10²¹ per cm³ that give the coefficient the carriers' own sign, and leave the Fermi level within 0.5 eV of the gap. At 600 and 900 K it is still rising at one of those limits."], "on_the_method": {"known_error": "In our only tests with gaps over 1 eV in r²SCAN, on three oxides and TiCoSb, whose gaps reach 2.2 eV, it fell short of all 14 measured coefficients, typically by a third."}}, "run_times": {"this_property": ["r²SCAN single point, 2 runs (8 atoms): 7 s (45 k-points) and 15 s (160 k-points) on 4 vCPUs (AMD EPYC).", "r²SCAN single point with band energies, 4 runs (8 atoms, 45 k-points): from 9 s (bands at 13 k-points) to 17 s (bands at 41 k-points) on 4 vCPUs (AMD EPYC), summing to 56 s.", "r²SCAN+SOC single point with band energies, 3 runs (8 atoms, 45 k-points): from 24 s (bands at 27 k-points) to 60 s (bands at 122 k-points) on 16 vCPUs (AMD EPYC), summing to 2.4 min.", "BoltzTraP2, band interpolation and Boltzmann transport (8 atoms, 22 bands, 238 irreducible k-points): 4 s on 4 vCPUs (Intel Xeon).", "BoltzTraP2, band interpolation and search for valleys (8 atoms, 22 bands, 238 irreducible k-points): 2 s on 4 vCPUs (Intel Xeon).", "Together these used 44 vCPU-minutes."]}}